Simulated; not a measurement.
{"material": "amorphous SiO₂/largely crystalline HfO₂ with an oxide layer of 75% Sc and 25% C", "family": "dipole layers between amorphous silica and largely crystalline hafnia", "design": {"dopant": "Sc", "codopant": "C", "share": 25}, "added_cations_1e14_per_cm2": {"C": 1.81, "Sc": 5.44}, "method": "Learned potentials made this structure. NEP89 quenched the two films, and PET-MAD relaxed them, and then, with every mass set to 25 u, melted the middle of the stack at 5000 K, held it at 3200 K for 4.5 ps, cooled it to 1400 K in 9 ps and then to 100 K, and relaxed it. r²SCAN at 500 eV (PAW, Γ point, dipole correction) then relaxed it for up to 12 steps, towards 0.12 eV/Å. Atoms tagged 0 stayed where the potentials put them, and those tagged 2 moved as one body. The undoped stacks' and crystalline oxides' values were calculated beforehand in the DFT code, with the same PAW files. A threshold shift is the vacuum step of a blank, which is the same stack with a layer of HfO₂, less this stack's. In trials with C alone, no chain of bonds joined the silica to the hafnia in 12 of 16 cells. The shift of such a cell is that of two separate faces with the oxide between them, and not of a bonded gate stack. About half of the carbon was free CO₂.", "check_against_measurements": "This method missed its check: for six elements, differences between mean shifts were 0.32 V off, where 0.25 was allowed and predicting no change gives 0.44. That supports a large change's direction, and not its size. The other quantities are unchecked. No measured shift was compared for C. Measured with Sc alone, in other stacks: −0.05 V for a whole film of its oxide, with fixed charge taken out (Adachi et al., ECS Transactions 11(4), 157, 2007).", "limits": "There is no silicon channel, gate metal or fixed charge, and the layer was put at the interface by hand. The potentials have no explicit long-range electrostatics. PET-MAD's energies favour large dipoles more than r²SCAN's do, so it probably exaggerates differences between layers. The slab's free faces can set its gap. The melt's height is fixed by an assumed volume for each oxide, which the added thickness mostly repeats.", "note": "This is one small glass. Its step scatters from glass to glass by 0.6 to 1.2 V, depending on the layer, so only the mean of many is a prediction. A state's shares are as the DFT code divides it among the atoms, and another division would give other shares.", "zero_of_the_shifts": "The blank only adds HfO₂ to HfO₂, which should shift nothing, yet its vacuum step lies 0.26 ± 0.05 V from that of the stack with no layer, for an unknown cause. So the zero of these shifts is unsure by about that much, and those from the blank were mostly more negative than the measured ones. This layer's mean shift is negative from the blank and positive from the stack with no layer, so the calculation doesn't show which way it moves a threshold.", "threshold_shift_of_all_cells_V": {"mean": -0.112, "standard_error": 0.085, "cells": 128, "mean_from_the_stack_with_no_layer": 0.152}, "r2SCAN": {"vacuum_step_hafnia_less_silica_eV": -1.882, "slab_gap_eV": 4.442, "highest_filled_state_shares": {"O": 0.96, "Si": 0.03, "Hf": 0.0, "Sc": 0.0, "C": 0.0}, "lowest_empty_state_shares": {"O": 0.39, "Si": 0.0, "Hf": 0.59, "Sc": 0.02, "C": 0.0}, "threshold_shift_V": 0.512, "largest_force_left_eV_per_angstrom": 0.108, "dopants": {"C": {"effective_coordination_number": 2.46, "oxygen_bond_angstrom": 1.221, "share_of_its_oxygens_on_Si": 0.0, "share_of_its_oxygens_on_Hf": 0.2}, "Sc": {"effective_coordination_number": 5.46, "oxygen_bond_angstrom": 2.117, "share_of_its_oxygens_on_Si": 0.1, "share_of_its_oxygens_on_Hf": 0.83}}, "Si_O_Si_bridges": 45, "oxygens_on_one_Si": 6, "O_O_bonds": 0}, "structure_from_the_learned_potentials": {"cell_angstrom": [10.5, 10.5, 29.0], "elements": "O O Si O O O O Si Si O O Si O O O Si O O Si Si Si O O Si O O O Si O O Si Si O O O O O Si Si O O O Si Si O O Si O O Si O O O O O O O O O Si O Si Si O O O O Si Si O O Si Hf O O O Hf Hf O O O Hf O Hf O Hf Hf O O Hf Hf O O O O Hf O O O O Hf Hf O Hf Hf O O O O O O O O O Hf Hf Hf Hf O O O O O Hf O O Hf O O O O Hf O O O Hf Hf O O O Hf O O O O Sc Sc C Sc Sc O O Sc O C O O O O O Sc O O O O", "tags": "100010111010110001101101111100110011101101010001000101011110010100001000112212121111212222222122211212122112112211121222122111111112122211221221111111111111111111111", "positions_angstrom": [[9.468, 2.114, 10.975], [0.514, 7.755, 7.983], [7.578, 5.099, 6.022], [5.448, 2.96, 7.376], [10.361, 10.01, 10.909], [6.96, 9.418, 5.805], [9.945, 7.514, 11.991], [8.532, 3.274, 11.7], [2.663, 0.554, 9.51], [1.35, 4.02, 5.437], [1.142, 9.266, 13.145], [0.034, 3.964, 6.422], [1.237, 1.343, 9.672], [0.029, 5.752, 16.759], [3.249, 5.728, 5.668], [6.077, 6.374, 8.275], [7.47, 6.648, 5.448], [9.938, 6.162, 9.772], [10.209, 0.936, 10.09], [3.808, 7.034, 6.432], [5.66, 2.836, 10.797], [7.143, 3.492, 10.859], [5.039, 7.69, 5.603], [4.16, 0.88, 12.351], [1.259, 5.665, 11.694], [7.316, 9.753, 10.756], [5.968, 1.388, 10.233], [5.482, 6.238, 11.429], [6.71, 7.757, 7.709], [0.316, 5.029, 7.613], [6.328, 10.474, 9.633], [0.518, 8.762, 11.738], [4.504, 6.445, 7.806], [2.979, 3.756, 7.509], [5.018, 8.395, 16.036], [3.179, 0.474, 11.088], [9.279, 4.749, 11.82], [4.164, 3.02, 8.333], [10.176, 6.002, 11.372], [10.153, 0.019, 14.812], [4.05, 3.232, 5.185], [2.054, 6.102, 9.274], [5.555, 2.891, 5.77], [0.736, 9.338, 14.708], [9.461, 0.794, 8.616], [3.743, 1.508, 8.741], [9.966, 0.881, 7.086], [5.126, 9.383, 9.971], [0.534, 10.145, 6.774], [2.902, 4.169, 5.917], [2.411, 9.718, 8.513], [6.109, 6.192, 9.898], [6.595, 4.036, 5.257], [4.808, 2.402, 12.148], [0.008, 2.388, 6.81], [5.289, 10.196, 12.498], [5.956, 7.687, 12.03], [3.845, 6.301, 11.272], [1.801, 8.1, 10.952], [0.559, 6.25, 8.624], [9.084, 4.483, 5.856], [5.912, 9.152, 11.434], [1.488, 8.949, 7.427], [4.686, 3.663, 9.759], [8.576, 0.774, 6.276], [6.12, 1.372, 5.594], [6.996, 5.216, 7.557], [7.029, 0.372, 6.53], [2.335, 6.554, 10.811], [2.605, 8.134, 6.541], [6.599, 0.377, 8.155], [6.583, 7.89, 6.084], [9.108, 0.473, 19.65], [0.359, 7.689, 18.651], [6.416, 5.611, 23.807], [1.497, 0.363, 22.001], [4.19, 3.905, 19.632], [2.608, 9.11, 22.283], [10.344, 10.282, 18.099], [9.274, 3.862, 21.803], [3.512, 0.878, 13.846], [1.582, 2.279, 18.125], [5.222, 9.263, 19.18], [9.438, 3.738, 19.748], [3.974, 2.113, 23.771], [1.333, 5.799, 18.51], [0.022, 0.36, 23.388], [4.027, 0.364, 21.807], [9.222, 2.113, 23.762], [2.611, 2.113, 22.292], [7.858, 5.611, 22.279], [9.221, 5.616, 23.758], [6.417, 9.106, 23.808], [2.838, 2.215, 20.064], [1.165, 2.111, 23.815], [5.272, 0.358, 23.392], [4.024, 3.86, 21.808], [8.207, 6.913, 18.003], [7.695, 0.577, 18.082], [6.743, 3.859, 22.0], [4.134, 7.419, 19.596], [5.271, 7.358, 23.385], [5.598, 7.125, 17.718], [5.272, 3.859, 23.393], [7.86, 2.11, 22.285], [8.02, 5.53, 20.181], [2.779, 5.656, 20.136], [1.494, 3.861, 22.002], [0.168, 2.051, 16.683], [2.775, 9.102, 20.097], [9.272, 7.36, 21.796], [6.744, 0.36, 21.998], [2.978, 2.334, 16.335], [8.14, 3.84, 18.086], [6.516, 2.276, 17.31], [0.019, 3.861, 23.391], [3.536, 0.556, 15.778], [2.608, 5.613, 22.285], [1.164, 5.614, 23.809], [9.276, 0.365, 21.8], [5.28, 5.69, 19.849], [4.022, 7.358, 21.801], [6.417, 2.107, 23.811], [4.091, 0.406, 19.659], [8.107, 2.162, 20.227], [2.829, 4.134, 18.081], [9.247, 0.493, 16.456], [5.277, 1.964, 19.189], [5.718, 3.285, 15.53], [0.359, 3.93, 18.259], [1.985, 9.662, 15.795], [0.019, 7.36, 23.383], [8.381, 9.083, 20.124], [1.491, 7.361, 21.991], [3.974, 9.109, 23.758], [7.858, 9.11, 22.277], [9.102, 7.037, 16.148], [5.443, 4.047, 17.896], [6.742, 7.36, 21.99], [1.166, 9.108, 23.808], [9.24, 7.235, 19.715], [9.223, 9.112, 23.753], [3.972, 5.614, 23.763], [0.086, 1.931, 19.626], [5.924, 5.19, 12.576], [6.464, 9.385, 17.411], [6.817, 5.489, 18.537], [5.025, 7.223, 16.516], [9.529, 3.83, 16.552], [4.085, 4.097, 16.315], [2.526, 4.89, 14.799], [5.414, 0.576, 16.645], [1.669, 9.107, 18.11], [2.664, 7.04, 13.947], [2.602, 5.979, 14.366], [8.15, 2.183, 16.081], [0.077, 7.953, 15.2], [2.822, 7.32, 18.066], [8.16, 9.037, 16.353], [2.777, 0.395, 18.059], [6.905, 4.262, 14.119], [8.211, 5.379, 15.376], [8.082, 3.003, 13.223], [0.007, 5.588, 20.004], [4.594, 6.179, 15.95]]}, "structure_after_r2SCAN": {"cell_angstrom": [10.5, 10.5, 29.0], "elements": "O O Si O O O O Si Si O O Si O O O Si O O Si Si Si O O Si O O O Si O O Si Si O O O O O Si Si O O O Si Si O O Si O O Si O O O O O O O O O Si O Si Si O O O O Si Si O O Si Hf O O O Hf Hf O O O Hf O Hf O Hf Hf O O Hf Hf O O O O Hf O O O O Hf Hf O Hf Hf O O O O O O O O O Hf Hf Hf Hf O O O O O Hf O O Hf O O O O Hf O O O Hf Hf O O O Hf O O O O Sc Sc C Sc Sc O O Sc O C O O O O O Sc O O O O", "tags": "100010111010110001101101111100110011101101010001000101011110010100001000112212121111212222222122211212122112112211121222122111111112122211221221111111111111111111111", "positions_angstrom": [[9.46, 2.107, 10.98], [0.514, 7.755, 7.983], [7.578, 5.099, 6.022], [5.448, 2.96, 7.376], [10.214, 9.963, 10.725], [6.96, 9.418, 5.805], [9.797, 7.483, 11.887], [8.493, 3.252, 11.685], [2.65, 0.559, 9.483], [1.35, 4.02, 5.437], [0.697, 9.428, 13.033], [0.034, 3.964, 6.422], [1.225, 1.338, 9.687], [-0.897, 5.955, 16.367], [3.249, 5.728, 5.668], [6.077, 6.374, 8.275], [7.47, 6.648, 5.448], [9.904, 6.109, 9.727], [10.185, 0.952, 10.067], [3.808, 7.034, 6.432], [5.649, 2.836, 10.786], [7.145, 3.461, 10.78], [5.039, 7.69, 5.603], [4.113, 0.863, 12.312], [1.198, 5.699, 11.664], [7.286, 9.788, 10.804], [5.891, 1.369, 10.231], [5.393, 6.264, 11.373], [6.71, 7.757, 7.709], [0.316, 5.029, 7.613], [6.306, 10.463, 9.638], [0.31, 8.765, 11.622], [4.504, 6.445, 7.806], [2.979, 3.756, 7.509], [4.135, 8.584, 15.632], [3.188, 0.459, 11.031], [9.26, 4.708, 11.816], [4.164, 3.02, 8.333], [10.105, 5.969, 11.324], [9.372, 0.155, 14.45], [4.05, 3.232, 5.185], [2.042, 6.131, 9.28], [5.555, 2.891, 5.77], [-0.04, 9.476, 14.46], [9.461, 0.794, 8.616], [3.743, 1.508, 8.741], [9.966, 0.881, 7.086], [5.133, 9.338, 9.975], [0.534, 10.145, 6.774], [2.902, 4.169, 5.917], [2.411, 9.718, 8.513], [6.077, 6.202, 9.885], [6.595, 4.036, 5.257], [4.856, 2.376, 12.191], [0.008, 2.388, 6.81], [5.216, 10.165, 12.522], [5.97, 7.656, 12.04], [3.774, 6.476, 11.26], [1.671, 8.147, 10.958], [0.559, 6.25, 8.624], [9.084, 4.483, 5.856], [5.894, 9.141, 11.457], [1.488, 8.949, 7.427], [4.654, 3.66, 9.77], [8.576, 0.774, 6.276], [6.12, 1.372, 5.594], [6.996, 5.216, 7.557], [7.029, 0.372, 6.53], [2.261, 6.628, 10.805], [2.605, 8.134, 6.541], [6.599, 0.377, 8.155], [6.583, 7.89, 6.084], [8.164, 0.681, 19.223], [-0.589, 7.897, 18.265], [5.398, 5.833, 23.372], [0.479, 0.585, 21.566], [3.227, 4.116, 19.225], [1.59, 9.332, 21.848], [9.409, 10.481, 17.675], [8.256, 4.083, 21.367], [3.227, 0.894, 13.665], [0.678, 2.493, 17.702], [4.281, 9.455, 18.849], [8.497, 3.931, 19.32], [2.956, 2.335, 23.336], [0.389, 6.016, 18.11], [-0.997, 0.582, 22.953], [3.009, 0.586, 21.372], [8.204, 2.335, 23.327], [1.593, 2.335, 21.856], [6.84, 5.832, 21.844], [8.203, 5.838, 23.323], [5.399, 9.328, 23.372], [1.847, 2.441, 19.641], [0.147, 2.333, 23.38], [4.254, 0.579, 22.957], [3.006, 4.082, 21.372], [7.273, 7.094, 17.536], [6.812, 0.777, 17.659], [5.725, 4.08, 21.565], [3.18, 7.635, 19.189], [4.253, 7.58, 22.95], [4.681, 7.369, 17.359], [4.254, 4.081, 22.958], [6.842, 2.332, 21.849], [7.024, 5.769, 19.751], [1.788, 5.859, 19.72], [0.476, 4.083, 21.566], [-0.758, 2.244, 16.276], [1.79, 9.32, 19.68], [8.253, 7.582, 21.36], [5.726, 0.581, 21.562], [2.082, 2.489, 15.928], [7.22, 4.03, 17.673], [5.629, 2.476, 17.001], [-0.999, 4.083, 22.955], [2.721, 0.686, 15.533], [1.59, 5.834, 21.85], [0.145, 5.835, 23.374], [8.257, 0.586, 21.365], [4.303, 5.902, 19.434], [3.004, 7.58, 21.366], [5.398, 2.329, 23.376], [3.163, 0.612, 19.26], [7.132, 2.367, 19.786], [1.92, 4.343, 17.639], [8.342, 0.684, 16.007], [4.324, 2.2, 18.88], [4.826, 3.332, 15.239], [-0.539, 4.135, 17.859], [1.134, 9.809, 15.594], [-0.999, 7.582, 22.947], [7.388, 9.29, 19.665], [0.472, 7.583, 21.555], [2.956, 9.331, 23.322], [6.84, 9.332, 21.842], [8.181, 7.179, 15.696], [4.523, 4.227, 17.53], [5.724, 7.582, 21.555], [0.148, 9.33, 23.372], [8.265, 7.442, 19.276], [8.205, 9.333, 23.317], [2.954, 5.835, 23.327], [-0.883, 2.143, 19.196], [5.69, 5.057, 12.381], [5.61, 9.536, 17.072], [5.86, 5.69, 18.11], [4.146, 7.421, 16.133], [8.662, 4.026, 16.131], [3.21, 4.244, 15.918], [1.622, 5.107, 14.515], [4.511, 0.722, 16.467], [0.726, 9.321, 17.738], [1.972, 7.292, 13.814], [1.799, 6.212, 14.146], [7.197, 2.387, 15.646], [-0.785, 8.108, 14.847], [1.888, 7.527, 17.658], [7.262, 9.235, 15.934], [1.86, 0.615, 17.694], [6.349, 3.921, 13.909], [7.377, 5.412, 15.02], [7.955, 2.978, 13.172], [-0.986, 5.794, 19.57], [3.785, 6.339, 15.596]]}, "run_times": ["melt and quench of 2 cells with the learned potential PET-MAD, 64 runs (165 atoms): 2,082 to 5,912 s each on 4 vCPUs (AMD EPYC, Intel Xeon).", "r²SCAN relaxation, 128 runs (165 atoms): 123 to 1,053 s each on 16 vCPUs (AMD EPYC, Intel Xeon).", "HSE06 single point, 4 runs (165 atoms): 531 to 640 s each on 16 vCPUs (AMD EPYC, Intel Xeon)."]}